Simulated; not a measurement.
{"formula": "Bi2VSe4", "space_group": "C2/m", "property": "orbital make-up of the electronic states", "method": {"name": "r²SCAN+rVV10, with Löwdin's projections of the states", "program": "our DFT code", "known_error": "In our tests on 61 crystals, our DFT code and VASP agreed within 0.05 eV on a centre and 1 point on a share nine times in ten, but another choice of orbitals often changes a share by 10 to 60% of itself, and typically moves a centre by 0.1 eV, or by 0.3 for an early metal's d and 0.7 for a metal's p."}, "notes": ["Our DFT code projects the states on free atoms' orbitals, made orthogonal by Löwdin's method, and our own script averages over energy, so counts and shares are approximate.", "A shell's centre is the mean energy of the middle 80% of its filled states, over all its element's atoms, and its marks are the means around their 10% and 90% points. Its count includes its share of the bonds, so a formally empty shell has one too.", "Energies are from the valence-band top, and states are counted down to −17 eV. A shell may have gaps between its marks, so its centre is a mean and needn't be a level. Weight in a distant band can pull a mark far out, and the centre too.", "The shares of the highest filled and the lowest empty state are means over any states that are degenerate with them. Those within 0.3 eV can differ, since a flatter band nearby can outweigh that state.", "The rest of the states lies in shells that aren't named, such as most elements' outer s, or in no orbital, as between the atoms. Most metals' empty p shells aren't projected on, so their neighbours' counts and shares take in part of that weight.", "These states are calculated without spin–orbit coupling, which would split Bi 6p and Se 4p, and could mix or swap the make-up of the band edges.", "The remaining notes are on the crystal's structure and ground state.", "The ground state's two gaps alone don't show whether spin–orbit coupling has inverted the bands.", "Without spin–orbit coupling, the gap in r²SCAN+rVV10 of a compound of Pb, Bi or Po can be far wider than the real one, as it is in PbTe and Bi₂Te₃.", "With spin–orbit coupling a gap in r²SCAN+rVV10 is usually too narrow, unless the bands are inverted, so it needn't be nearer the real one than the gap without.", "r²SCAN+rVV10 can choose the wrong magnetic order, or give one to a crystal that really has none."], "caution": "The crystal's structure or ground state is in some doubt; see the notes after the results.", "values": {"filled_shells": {"Bi 6s": {"electrons_per_atom": 1.9, "centre_eV": -11.4, "lower_mark_eV": -14.8, "upper_mark_eV": -5.3}, "Bi 6p": {"electrons_per_atom": 2.3, "centre_eV": null, "lower_mark_eV": null, "upper_mark_eV": -2.5}, "V 3d": {"electrons_per_atom": 3.8, "centre_eV": -1.17, "lower_mark_eV": -3.9, "upper_mark_eV": -0.3}, "Se 4p": {"electrons_per_atom": 4.6, "centre_eV": -3.46, "lower_mark_eV": -5.8, "upper_mark_eV": -1.9}}, "shares_within_0.3_eV_of_the_valence_band_top_percent": {"V 3d": 78, "Se 4p": 15, "Bi 6p": 5, "Bi 6s": 1, "the rest": 2}, "shares_within_0.3_eV_of_the_conduction_band_bottom_percent": {"Bi 6p": 58, "Se 4p": 18, "V 3d": 11, "Bi 6s": 1, "the rest": 13}, "shares_of_the_highest_filled_state_percent": {"V 3d": 77, "Se 4p": 18, "Bi 6p": 3, "Bi 6s": 1, "the rest": 1}, "shares_of_the_lowest_empty_state_percent": {"Bi 6p": 66, "Se 4p": 11, "V 3d": 4, "Bi 6s": 1, "the rest": 18}, "other_spins_edge_below_the_valence_band_top_eV": 1.11, "other_spins_edge_above_the_conduction_band_bottom_eV": 0.02, "top_and_bottom_have_opposite_spins": true}, "structure": {"cell": {"a": 13.018, "b": 4.021, "c": 15.328, "beta": 114.78}, "sites": [["Bi", "4i", 0.152, 0, 0.371], ["Bi", "4i", 0.209, 0, 0.8574], ["V", "2a", 0, 0, 0], ["V", "2d", 0, 0.5, 0.5], ["Se", "4i", 0.1496, 0, 0.5535], ["Se", "4i", 0.1593, 0, 0.1739], ["Se", "4i", 0.3872, 0, 0.0377], ["Se", "4i", 0.4873, 0, 0.3213]], "relaxed_in": "r²SCAN+rVV10", "starting_structure": "a guess, made by putting other elements into another crystal's structure, and relaxing or resizing it with learned potentials"}, "ground_state": {"method": "r²SCAN+rVV10", "program": "our DFT code", "energy_above_hull_meV_per_atom": 39, "magnetic_order": "ferromagnetic", "kind_of_order_is_decided_in_this_method": false}, "notes_on_the_results": {"notes": ["Part of Bi 6p lies far down, among the s bands, which pull its lower mark down to −11.9 eV, and can pull its centre too, which comes out at −4.98 eV, so neither is given as a value.", "The remaining notes are on the crystal's structure and ground state.", "The magnetic order is undecided, since the lowest states are too close to rank with confidence.", "The gap depends on the order: in r²SCAN+rVV10 and on the same k-points, another state, with opposed spins and no net moment, has a gap that is 0.06 eV wider."]}, "run_times": {"this_property": ["Our DFT code, r²SCAN+rVV10 single point with density of states (14 atoms, 8×8×8 k-mesh, 15×15×15 k-mesh for the density of states, spin-polarised): 7.2 min on 16 vCPUs (AMD EPYC)."]}}